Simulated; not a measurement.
{"formula": "CeB4", "space_group": "P4/mbm", "property": "relaxed structure and ground state", "method": {"name": "SCAN", "program": "VASP 6.6.1", "in_general": "The crystal is relaxed with density functional theory in VASP, a plane-wave PAW code, using SCAN, a meta-GGA functional, with spin. DFT starts from a learned potential's guess (PET-MAD or PET-OMat) where that lies near the starting structure, and from the starting structure too where the guess goes far. A few collinear magnetic orders are tried wherever a moment survives, and the relaxation keeps the starting symmetry unless such an order lowers it. All this is at 0 K, for perfectly ordered crystals, without zero-point energy, spin–orbit coupling, a Hubbard U or long-range dispersion forces. VASP gives the energies, forces and stresses, and our own optimiser moves the atoms and the cell, with the stress corrected for the finite cutoff."}, "notes": ["Ce's 4f electrons are in the valence. Functionals often place such levels poorly, and we haven't tested SCAN on them."], "structure": {"cell": {"a": 7.154, "c": 4.065}, "sites": [["Ce", "4g", 0.1866, 0.6866, 0], ["B", "4e", 0, 0, 0.2018], ["B", "4h", 0.4118, 0.9118, 0.5], ["B", "8j", 0.0386, 0.1758, 0.5]], "relaxed_in": "SCAN", "starting_structure": "a measured one from the Crystallography Open Database", "before_relaxation": {"space_group": "P4/mbm", "cell": {"a": 7.203, "c": 4.101}, "sites": [["Ce", "4g", 0.1855, 0.6855, 0], ["B", "4e", 0, 0, 0.202], ["B", "4h", 0.412, 0.912, 0.5], ["B", "8j", 0.0388, 0.1745, 0.5]]}}, "values": {"volume_Å3_per_atom": 10.4, "density_g_per_cm3": 5.85, "formation_energy_eV_per_atom": -0.639, "band_gap_eV": 0.0, "magnetic_order": "antiferromagnetic", "net_spin_moment_μB_per_formula_unit": 0.0, "largest_atomic_spin_moment_μB": 0.44}, "measured": ["Measured at an unlisted temperature: a = 7.203 Å and c = 4.101 Å (Zeitschrift für Naturforschung B 62, 896, 2007; COD 7209492). The relaxed volume is 2.2% smaller. In the measured cell, the relaxed fractional coordinates put every atom within 0.02 Å of its measured place."], "notes_on_the_results": {"notes": ["Relaxed CeB₄: space group P4/mbm, 20 atoms in the primitive cell, 10.40 Å³ per atom, 5.85 g/cm³", "Neighbours: Ce has 18 B at 2.74 to 3.05 Å and 5 Ce (4 at 3.69 and 1 at 3.78 Å). B1 has 5 B (1 at 1.64 and 4 at 1.77 Å) and 4 Ce at 2.74 Å. B2 has 3 B (2 at 1.73 and 1 at 1.79 Å) and 6 Ce (4 at 2.91 and 2 at 3.05 Å). B3 has 5 B (1 at 1.73, 2 at 1.77 and 2 at 1.82 Å) and 4 Ce (2 at 2.77 and 2 at 2.83 Å).", "Formation energy: −0.639 eV per atom, from fcc Ce (space group Fm-3m) and α-rhombohedral B (space group R-3m).", "Magnetism: undecided, since the lowest states are too close to rank with confidence. One has a net moment of 0.4 μB per formula unit, and the results here are for another, which is antiferromagnetic, with no net moment. Spins are opposed in half of the Ce–Ce pairs at 3.69 Å and in all at 3.78 Å. The moments within atomic spheres, whose radii are about 0.4 of each atom's shortest bond and so grow with it, are Ce ±0.44 μB. DFT often gives a metal weak moments that the real one lacks, so these may not be real.", "This is the lowest state found from ten collinear starts (two more did not converge). On the structure relaxed from parallel spins, rougher runs with fewer k-points give the states these energies in meV per Ce, by the share of Ce–Ce pairs that are opposed: this order (half at 3.69 Å and all at 4.07 Å), −5.7; half at 3.69 Å and none at 4.07 Å (0.2 μB on Ce), −0.2; parallel (0.3 μB on Ce), 0; no moments, +1.6. With the full k-points, and relaxed only where that promised a gain, this state lies 4.9 meV per Ce below parallel spins. Relaxing this order promised next to no gain, so its structure is the one to which the parallel start relaxed.", "Band gap (SCAN): none, so it is a metal. The density of states at the Fermi level, averaged over about 0.1 eV, is 0.42 per eV per atom."]}, "run_times": {"this_calculation": ["VASP, SCAN single point, 8 runs (20 atoms): from 4.6 min (128 k-points, light settings) to 2.5 h (128 k-points, spin-polarised, light settings) on 4 vCPUs (AMD EPYC), summing to 10 h.", "VASP, SCAN single point, 8 runs (spin-polarised): from 71 min (40 atoms, 5×5×5 k-mesh) to 3.9 h (40 atoms, 64 k-points, light settings) on 16 vCPUs, summing to 17 h.", "The learned potential PET-OMat, finite-difference Hessian to precondition DFT's relaxation (20 atoms): 18 s on 4 vCPUs (AMD EPYC).", "VASP, SCAN relaxation (20 atoms, 90 k-points, spin-polarised, 4 steps): 64 min on 16 vCPUs (AMD EPYC).", "VASP, SCAN single point, unfinished, 2 runs (40 atoms, 64 k-points, spin-polarised, light settings): 6.0 h each on 4 vCPUs (AMD EPYC).", "VASP, SCAN single point with band energies (40 atoms, 5×5×5 k-mesh, bands at 42 k-points, spin-polarised): 41 min on 32 vCPUs (AMD EPYC).", "Together these used 400 vCPU-hours."]}}